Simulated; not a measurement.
{"formula": "Tl2AuCl4", "space_group": "P4/mmm", "property": "magnetic ground state among collinear orders", "method": {"name": "r²SCAN+rVV10", "program": "dft", "known_error": "On insulators without a U in our tests, it told rightly whether a magnet has a net moment or is an antiferromagnet in 124 of 135, missed measured ordered moments by 0.4 μB on average, and gave an order to 9 of 22 that really have none. Its competing phases and elements may have used any of our builds. Put on one zero, their energies agreed within 0.13 meV per atom in nine of ten, but about one magnetic run in fifty ended in another state."}, "notes": ["The moments are spins alone, and a site's is that within a sphere whose radius is about 0.4 of its atom's shortest bond.", "The values with spin–orbit coupling rest on a further run, with no atom moved and the spins started along c. All the others leave it out.", "Without a U, the gap in r²SCAN+rVV10 of a compound with moments on an open d shell can be several times too narrow."], "caution": "Some of these results are doubtful; see the notes after them.", "values": {"magnetic_order": "antiferromagnetic", "kind_of_order_is_decided_in_this_method": true, "net_moment_μB_per_formula_unit": 0.0, "site_moments_μB": {"Au": [0.41, -0.41], "Cl": [0.11, -0.11]}, "with_spin_orbit": {"sizes_of_spin_moments_μB": {"Au": 0.41}}, "without_it_on_the_same_k_points": {"sizes_of_spin_moments_μB": {"Au": 0.41}}, "list_of_orders": [{"order": "the ground state's order (spins opposed in all of the Au–Au pairs at 4.01 Å and all at 7.27 Å)", "energy_meV_per_magnetic_atom": -31}, {"order": "spins opposed in none of the Au–Au pairs at 4.01 Å and all at 7.27 Å", "energy_meV_per_magnetic_atom": -29}, {"order": "spins opposed in all of the Au–Au pairs at 4.01 Å and half at 7.27 Å", "energy_meV_per_magnetic_atom": -17.0}, {"order": "spins opposed in none of the Au–Au pairs at 4.01 Å and half at 7.27 Å", "energy_meV_per_magnetic_atom": -15.1}, {"order": "parallel spins", "energy_meV_per_magnetic_atom": 0}]}, "structure": {"cell": {"a": 7.233, "c": 4.031}, "sites": [["Tl", "2e", 0, 0.5, 0.5], ["Au", "1a", 0, 0, 0], ["Cl", "4j", 0.2379, 0.2379, 0]], "relaxed_in": "r²SCAN+rVV10", "starting_structure": "a calculated one from the Alexandria database"}, "ground_state": {"method": "r²SCAN+rVV10", "program": "dft", "energy_above_hull_meV_per_atom": 58}, "notes_on_the_results": {"notes": ["By their coarse meshes of k-points, the list's energies can be several meV off.", "Spins are opposed in all of the Au–Au pairs at 4.03 Å. The spins form alternating (111) layers, 3.2 Å apart.", "This is the lowest state found from seven collinear starts. The list's distances and energies, per Au, are from rougher runs with fewer k-points, on the structure relaxed from parallel spins. With the two compared states relaxed and with the full k-points, this state lies 32 meV per Au below parallel spins. The list leaves out further states, from −2.3 up. In the list, the state at 0 is a metal."]}}